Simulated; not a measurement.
{"series": "Splitting the dimer of MnZ2, in the gas", "what_changes": "the ligand Z", "about": "These values are gathered from the members' own records, and the series may have further members that aren't given here. A pair of members is compared in the methods that have both. The methods disagree on it if two put it in opposite orders, each by more than any stated margin, and it's otherwise too close to tell if one is within that margin. Signs are counted likewise. A percentage is null where the mean size is within the margin. Agreement between methods doesn't show that they're right.", "quantities": [{"quantity": "the reaction's enthalpy at 298 K, in kJ/mol", "methods_and_checks": ["Single points, in Gaussian bases, on PBE0-D3(BJ) structures, with shared vibrational and spin–orbit terms. CCSD(T) is in a triple-zeta basis, with MP2's correction to quadruple zeta. A member may never have been made. The check that follows covers only the members that are marked as within it. On 20 measured enthalpies of splitting dimers (halides of Li, Na, K, Al, Ga, In, Sn and Fe, and Al2Me6), ωB97M-V is off by a mean of 5 kJ/mol (3.1%), and passes the marks that were set beforehand."], "members": [{"member": "MnCl2 (Z = Cl)", "note": "The dimer is bridged by 2 Cl. In ωB97M-V, [MnCl2]2 is a mixture of spins (⟨S²⟩ is 4.99, against 0.00 for a pure singlet), and its energy isn't corrected for that. In ωB97M-V the undecet of [MnCl2]2 is only 6 kJ/mol higher, which is too little to be sure of its spin.", "ωB97M-V": 149.2, "PBE0-D3(BJ)": 140.2, "r²SCAN-D4": 140.6, "ωB97M(2)": 147.7}, {"member": "MnBr2 (Z = Br)", "note": "The dimer is bridged by 2 Br. In ωB97M-V, [MnBr2]2 is a mixture of spins (⟨S²⟩ is 4.99, against 0.00 for a pure singlet), and its energy isn't corrected for that. In ωB97M-V the undecet of [MnBr2]2 is only 6 kJ/mol higher, which is too little to be sure of its spin.", "ωB97M-V": 148.4, "PBE0-D3(BJ)": 142.6, "r²SCAN-D4": 141.7, "ωB97M(2)": 147.8}, {"member": "MnI2 (Z = I)", "note": "The dimer is bridged by 2 I. In ωB97M-V, [MnI2]2 is a mixture of spins (⟨S²⟩ is 5.00, against 0.00 for a pure singlet), and its energy isn't corrected for that. In ωB97M-V the undecet of [MnI2]2 is only 8 kJ/mol higher, which is too little to be sure of its spin.", "ωB97M-V": 147.2, "PBE0-D3(BJ)": 145.3, "r²SCAN-D4": 143.1, "ωB97M(2)": 147.8}], "agreement": {"margin": 4.0, "all methods": {"on_each_member's_sign": {"agree": 3, "disagree": 0}, "on_each_pair's_order": {"agree": 0, "disagree": 0, "too_close_to_tell": 3}}, "PBE0-D3(BJ) against ωB97M-V": {"on_each_member's_sign": {"agree": 3, "disagree": 0}, "on_each_pair's_order": {"agree": 0, "disagree": 0, "too_close_to_tell": 3}, "mean_difference": -5.57, "mean_absolute_difference_as_percent_of_the_mean_size": 3.8, "mean_absolute_difference_in_changes_between_members_as_percent_of_their_mean_size": null}, "r²SCAN-D4 against ωB97M-V": {"on_each_member's_sign": {"agree": 3, "disagree": 0}, "on_each_pair's_order": {"agree": 0, "disagree": 0, "too_close_to_tell": 3}, "mean_difference": -6.47, "mean_absolute_difference_as_percent_of_the_mean_size": 4.4, "mean_absolute_difference_in_changes_between_members_as_percent_of_their_mean_size": null}, "ωB97M(2) against ωB97M-V": {"on_each_member's_sign": {"agree": 3, "disagree": 0}, "on_each_pair's_order": {"agree": 0, "disagree": 0, "too_close_to_tell": 3}, "mean_difference": -0.5, "mean_absolute_difference_as_percent_of_the_mean_size": 0.6, "mean_absolute_difference_in_changes_between_members_as_percent_of_their_mean_size": null}}}]}